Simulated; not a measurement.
{"formula": "MgZnF4", "space_group": "Pnc2", "property": "infrared spectrum", "method": {"name": "r²SCAN, from the harmonic vibrations at Γ and the Born charges", "program": "dft", "known_error": "In our tests of r²SCAN on 200 measured infrared and Raman lines of 41 crystals, half of the frequencies were within 1.6% and nine in ten within 7%, soft ones worst, but no intensity was compared with a measurement."}, "notes": ["By symmetry, the optical modes are 8A2, seen in Raman spectra alone; and 7A1 + 9B1 + 9B2, seen in both Raman and infrared spectra.", "Only a few kinds of bond are examined in naming a mode's motion, so it may also stretch others.", "The lines are at their harmonic, transverse frequencies. Stability away from Γ wasn't calculated. Intensities are areas, averaged over directions and for a mole of the formula as it's written. A relative one has the largest as 100, and is null where symmetry forbids the line. Brackets give the direction of the field that is absorbed. Only the main shares of the kinetic energy are given.", "The remaining notes are on the crystal's structure and ground state.", "The gap of a halide in r²SCAN is typically 25 to 35% too narrow, by our tests."], "caution": "Some of these results are doubtful; see the notes after them.", "structure": {"cell": {"a": 5.096, "b": 4.63, "c": 5.606}, "sites": [["Mg", "2a", 0, 0, 0], ["Zn", "2b", 0.5, 0, 0.3183], ["F", "4c", 0.1631, 0.2331, 0.2685], ["F", "4c", 0.3268, 0.7276, 0.5407]], "relaxed_in": "r²SCAN", "starting_structure": "a calculated one from the Alexandria database"}, "values": {"infrared_active_lines": 25, "strongest_line_cm-1": 431, "its_intensity_km_per_mol": 311, "total_intensity_km_per_mol": 1496, "highest_polar_longitudinal_frequency_cm-1": 580, "lines": [{"frequency_cm-1": 133, "symmetry": "B1 (∥ a)", "relative_intensity": 5, "raman_active": true, "kinetic_energy": "F 70%, Zn 29%"}, {"frequency_cm-1": 136, "symmetry": "B1 (∥ a)", "relative_intensity": 5, "raman_active": true, "kinetic_energy": "F 94%"}, {"frequency_cm-1": 147, "symmetry": "A1 (∥ c)", "relative_intensity": 4, "raman_active": true, "kinetic_energy": "Zn 40%, F 39%, Mg 22%"}, {"frequency_cm-1": 153, "symmetry": "B2 (∥ b)", "relative_intensity": 21, "raman_active": true, "kinetic_energy": "F 52%, Zn 45%"}, {"frequency_cm-1": 169, "symmetry": "B2 (∥ b)", "relative_intensity": 2, "raman_active": true, "kinetic_energy": "Zn 86%"}, {"frequency_cm-1": 170, "symmetry": "B1 (∥ a)", "relative_intensity": 0, "raman_active": true, "kinetic_energy": "Zn 52%, F 34%"}, {"frequency_cm-1": 200, "symmetry": "A1 (∥ c)", "relative_intensity": 17, "raman_active": true, "kinetic_energy": "F 90%"}, {"frequency_cm-1": 208, "symmetry": "A2", "relative_intensity": null, "raman_active": true, "kinetic_energy": "Zn 66%, F 32%"}, {"frequency_cm-1": 213, "symmetry": "B2 (∥ b)", "relative_intensity": 7, "raman_active": true, "kinetic_energy": "F 73%, Mg 22%"}, {"frequency_cm-1": 223, "symmetry": "A2", "relative_intensity": null, "raman_active": true, "kinetic_energy": "F 82%, Zn 18%"}, {"frequency_cm-1": 231, "symmetry": "B2 (∥ b)", "relative_intensity": 4, "raman_active": true, "kinetic_energy": "F 81%, Mg 16%"}, {"frequency_cm-1": 249, "symmetry": "A1 (∥ c)", "relative_intensity": 27, "raman_active": true, "kinetic_energy": "F 76%, Mg 23%"}, {"frequency_cm-1": 252, "symmetry": "B1 (∥ a)", "relative_intensity": 33, "raman_active": true, "kinetic_energy": "F 84%, Zn 16%", "motion": "stretches Zn–F"}, {"frequency_cm-1": 261, "symmetry": "B2 (∥ b)", "relative_intensity": 4, "raman_active": true, "kinetic_energy": "Mg 53%, F 47%"}, {"frequency_cm-1": 266, "symmetry": "A1 (∥ c)", "relative_intensity": 0, "raman_active": true, "kinetic_energy": "F 95%", "motion": "stretches Zn–F"}, {"frequency_cm-1": 275, "symmetry": "A2", "relative_intensity": null, "raman_active": true, "kinetic_energy": "F 89%"}, {"frequency_cm-1": 305, "symmetry": "B1 (∥ a)", "relative_intensity": 16, "raman_active": true, "kinetic_energy": "F 87%", "motion": "stretches Zn–F"}, {"frequency_cm-1": 309, "symmetry": "A2", "relative_intensity": null, "raman_active": true, "kinetic_energy": "F 91%", "motion": "stretches Zn–F and Mg–F"}, {"frequency_cm-1": 321, "symmetry": "B2 (∥ b)", "relative_intensity": 17, "raman_active": true, "kinetic_energy": "F 88%", "motion": "stretches Zn–F"}, {"frequency_cm-1": 343, "symmetry": "B1 (∥ a)", "relative_intensity": 14, "raman_active": true, "kinetic_energy": "F 65%, Zn 26%", "motion": "stretches Zn–F and Mg–F"}, {"frequency_cm-1": 352, "symmetry": "A2", "relative_intensity": null, "raman_active": true, "kinetic_energy": "F 83%", "motion": "stretches Zn–F"}, {"frequency_cm-1": 362, "symmetry": "B1 (∥ a)", "relative_intensity": 0, "raman_active": true, "kinetic_energy": "Mg 56%, F 27%, Zn 17%"}, {"frequency_cm-1": 373, "symmetry": "A1 (∥ c)", "relative_intensity": 85, "raman_active": true, "kinetic_energy": "F 79%", "motion": "stretches Zn–F"}, {"frequency_cm-1": 390, "symmetry": "B2 (∥ b)", "relative_intensity": 0, "raman_active": true, "kinetic_energy": "F 56%, Mg 40%", "motion": "stretches Mg–F and Zn–F"}, {"frequency_cm-1": 393, "symmetry": "A2", "relative_intensity": null, "raman_active": true, "kinetic_energy": "Mg 57%, F 42%", "motion": "stretches Mg–F"}, {"frequency_cm-1": 426, "symmetry": "A2", "relative_intensity": null, "raman_active": true, "kinetic_energy": "F 90%", "motion": "stretches Mg–F"}, {"frequency_cm-1": 431, "symmetry": "B2 (∥ b)", "relative_intensity": 100, "raman_active": true, "kinetic_energy": "F 65%, Mg 32%", "motion": "stretches Mg–F"}, {"frequency_cm-1": 435, "symmetry": "B1 (∥ a)", "relative_intensity": 83, "raman_active": true, "kinetic_energy": "Mg 73%, F 23%", "motion": "stretches Mg–F"}, {"frequency_cm-1": 439, "symmetry": "A1 (∥ c)", "relative_intensity": 18, "raman_active": true, "kinetic_energy": "F 96%", "motion": "stretches Zn–F and Mg–F"}, {"frequency_cm-1": 454, "symmetry": "B1 (∥ a)", "relative_intensity": 11, "raman_active": true, "kinetic_energy": "F 71%, Mg 28%", "motion": "stretches Mg–F"}, {"frequency_cm-1": 456, "symmetry": "A1 (∥ c)", "relative_intensity": 7, "raman_active": true, "kinetic_energy": "F 79%, Mg 19%", "motion": "stretches Mg–F"}, {"frequency_cm-1": 487, "symmetry": "B2 (∥ b)", "relative_intensity": 0, "raman_active": true, "kinetic_energy": "F 79%, Mg 18%", "motion": "stretches Mg–F and Zn–F"}, {"frequency_cm-1": 519, "symmetry": "A2", "relative_intensity": null, "raman_active": true, "kinetic_energy": "F 91%", "motion": "stretches Zn–F"}]}, "ground_state": {"method": "r²SCAN", "program": "dft", "energy_above_hull_meV_per_atom": 6, "magnetic_order": "none"}, "notes_on_the_results": {"notes": ["The second strongest line, at 373 cm⁻¹, is 85% as strong as the strongest, so a small error could make them change places.", "The Born charges, as means over directions and each element's atoms, are 2.07 for Mg, 2.23 for Zn and −1.08 for F. A line's dipole needn't follow from the mean Born charges, since their principal values run from −1.47 to −0.75 for F."]}, "run_times": {"this_property": ["r²SCAN DFPT Γ-point phonons, permittivity and Born charges with their ground state (12 atoms, 72 k-points, further k-points of its own for the field's response): 25 s on 16 vCPUs (AMD EPYC)."]}}